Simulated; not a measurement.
{"series": "Guests as interstitials at the coincidence interface of Al3Sc(111) with N-terminated TiN(111)", "what_changes": "the guest", "about": "These values are gathered from the members' own records, and the series may have further members that aren't given here. A pair of members is compared in the methods that have both. The methods disagree on it if two put it in opposite orders, each by more than any stated margin, and it's otherwise too close to tell if one is within that margin. Signs are counted likewise. A percentage is null where the mean size is within the margin. Agreement between methods doesn't show that they're right.", "quantities": [{"quantity": "segregation energy, in eV: the guest's lowest form at the interface less its lowest in the bulk, so negative where it's bound", "methods_and_checks": ["r²SCAN relaxations, from a learned potential's search, with the other methods as single points on those structures, scaled to their own lattices. They're at 0 K, with one guest in a small periodic cell. A guest is kept to its named sort of site, in the bulk too, though it may prefer another. In our tests on 6 cases at interfaces, twice the area moved the lowest segregation energy by 0.04 eV on average (8% of the mean size, and at most 0.11 eV), and the change in the work of separation by 0.07 eV on average (8% of the mean size, and at most 0.18 eV). Harder searches on other potentials found a form over 0.05 eV lower, in the bulk or at the interface, in none of 20 random cases, and on the faces in 4 of 20. None of those tests had a compound wire or SiO2. An added guest in a conducting compound has many forms. Too few measurements could be compared to pass or fail our segregation energies at interfaces. Against the only one, a loosely measured enthalpy at Al's interface with Al₂O₃, r²SCAN bound the guest too weakly, by 57% of the measured size."], "members": [{"member": "H as an interstitial", "r²SCAN": -0.9, "PBEsol": -0.77, "RPBE": -0.78}, {"member": "B as an interstitial", "r²SCAN": -0.04, "PBEsol": -0.03, "RPBE": -0.04}, {"member": "C as an interstitial", "r²SCAN": -0.12, "PBEsol": -0.1, "RPBE": -0.1}, {"member": "N as an interstitial", "r²SCAN": -0.22, "PBEsol": 0.03, "RPBE": -0.18}, {"member": "O as an interstitial", "r²SCAN": -1.07, "PBEsol": -0.92, "RPBE": -0.86}, {"member": "F as an interstitial", "r²SCAN": -1.17, "PBEsol": -1.02, "RPBE": -0.92}], "agreement": {"margin": 0.05, "all methods": {"on_each_member's_sign": {"agree": 4, "disagree": 0, "too_close_to_tell": 2}, "on_each_pair's_order": {"agree": 13, "disagree": 2}}, "PBEsol against r²SCAN": {"on_each_member's_sign": {"agree": 4, "disagree": 0, "too_close_to_tell": 2}, "on_each_pair's_order": {"agree": 13, "disagree": 2}, "mean_difference": 0.118, "mean_absolute_difference_as_percent_of_the_mean_size": 20.2, "mean_absolute_difference_in_changes_between_members_as_percent_of_their_mean_size": 17.5}, "RPBE against r²SCAN": {"on_each_member's_sign": {"agree": 5, "disagree": 0, "too_close_to_tell": 1}, "on_each_pair's_order": {"agree": 15, "disagree": 0}, "mean_difference": 0.107, "mean_absolute_difference_as_percent_of_the_mean_size": 18.2, "mean_absolute_difference_in_changes_between_members_as_percent_of_their_mean_size": 20.7}}}, {"quantity": "change in the ideal work of separation, in eV for each guest, when the interface is parted into two free faces, with the guest on the face of the wire", "methods_and_checks": ["r²SCAN relaxations, from a learned potential's search, with the other methods as single points on those structures, scaled to their own lattices. They're at 0 K, with one guest in a small periodic cell. A guest is kept to its named sort of site, in the bulk too, though it may prefer another. In our tests on 6 cases at interfaces, twice the area moved the lowest segregation energy by 0.04 eV on average (8% of the mean size, and at most 0.11 eV), and the change in the work of separation by 0.07 eV on average (8% of the mean size, and at most 0.18 eV). Harder searches on other potentials found a form over 0.05 eV lower, in the bulk or at the interface, in none of 20 random cases, and on the faces in 4 of 20. None of those tests had a compound wire or SiO2. An added guest in a conducting compound has many forms. This sort missed its lab check, of the sign of a guest's effect on adhesion. With the guest in the lowest form that counted on either face, r²SCAN (in some cases r²SCAN+rVV10) had the right sign in 12 of 13 cases where it lowers a measured adhesion, and in 6 of 11 where it raises one (3 of 11 before we found values on oxides' faces unsound, and stopped counting them). With the guest kept on the wire's face those were 9 of 13 and 9 of 11. Most of the measurements are loose, and a bare face can be far more reactive than a real one."], "members": [{"member": "H as an interstitial", "note": "The clean Al3Sc parts more easily within itself, so this isn't where the joint would break, and its own atoms may also gain by staying on the other face.", "r²SCAN": -0.36, "PBEsol": -0.36, "RPBE": -0.37}, {"member": "B as an interstitial", "note": "The clean Al3Sc parts more easily within itself, so this isn't where the joint would break, and its own atoms may also gain by staying on the other face.", "r²SCAN": -1.02, "PBEsol": -0.78, "RPBE": -0.75}, {"member": "C as an interstitial", "note": "The clean Al3Sc parts more easily within itself, so this isn't where the joint would break, and its own atoms may also gain by staying on the other face.", "r²SCAN": -0.55, "PBEsol": -0.54, "RPBE": -0.47}, {"member": "N as an interstitial", "note": "The clean Al3Sc parts more easily within itself, so this isn't where the joint would break, and its own atoms may also gain by staying on the other face.", "r²SCAN": -0.48, "PBEsol": -0.52, "RPBE": -0.55}, {"member": "O as an interstitial", "note": "Relaxed again without the guest, the host of the form on the TiN ends in another form, 0.33 eV below the clean parted cell in r²SCAN. The guest's energies there count from that host. If it takes that form only once the guest has gone, they're too high by as much. The clean Al3Sc parts more easily within itself, so this isn't where the joint would break, and its own atoms may also gain by staying on the other face.", "r²SCAN": -0.62, "PBEsol": -0.71, "RPBE": -0.73}, {"member": "F as an interstitial", "note": "Relaxed again without the guest, the host of the form on the TiN ends in another form, 0.33 eV below the clean parted cell in r²SCAN. The guest's energies there count from that host. If it takes that form only once the guest has gone, they're too high by as much. The clean Al3Sc parts more easily within itself, so this isn't where the joint would break, and its own atoms may also gain by staying on the other face.", "r²SCAN": -1.39, "PBEsol": -1.46, "RPBE": -1.58}], "agreement": {"margin": 0.05, "all methods": {"on_each_member's_sign": {"agree": 6, "disagree": 0}, "on_each_pair's_order": {"agree": 13, "disagree": 1, "too_close_to_tell": 1}}, "PBEsol against r²SCAN": {"on_each_member's_sign": {"agree": 6, "disagree": 0}, "on_each_pair's_order": {"agree": 14, "disagree": 0, "too_close_to_tell": 1}, "mean_difference": 0.00833, "mean_absolute_difference_as_percent_of_the_mean_size": 10.2, "mean_absolute_difference_in_changes_between_members_as_percent_of_their_mean_size": 28.2}, "RPBE against r²SCAN": {"on_each_member's_sign": {"agree": 6, "disagree": 0}, "on_each_pair's_order": {"agree": 13, "disagree": 1, "too_close_to_tell": 1}, "mean_difference": -0.005, "mean_absolute_difference_as_percent_of_the_mean_size": 16.5, "mean_absolute_difference_in_changes_between_members_as_percent_of_their_mean_size": 42.8}}}, {"quantity": "change in the ideal work of separation, in eV for each guest, when the interface is parted into two free faces, with the guest on the face of the other material", "methods_and_checks": ["r²SCAN relaxations, from a learned potential's search, with the other methods as single points on those structures, scaled to their own lattices. They're at 0 K, with one guest in a small periodic cell. A guest is kept to its named sort of site, in the bulk too, though it may prefer another. In our tests on 6 cases at interfaces, twice the area moved the lowest segregation energy by 0.04 eV on average (8% of the mean size, and at most 0.11 eV), and the change in the work of separation by 0.07 eV on average (8% of the mean size, and at most 0.18 eV). Harder searches on other potentials found a form over 0.05 eV lower, in the bulk or at the interface, in none of 20 random cases, and on the faces in 4 of 20. None of those tests had a compound wire or SiO2. An added guest in a conducting compound has many forms. This sort missed its lab check, of the sign of a guest's effect on adhesion. With the guest in the lowest form that counted on either face, r²SCAN (in some cases r²SCAN+rVV10) had the right sign in 12 of 13 cases where it lowers a measured adhesion, and in 6 of 11 where it raises one (3 of 11 before we found values on oxides' faces unsound, and stopped counting them). With the guest kept on the wire's face those were 9 of 13 and 9 of 11. Most of the measurements are loose, and a bare face can be far more reactive than a real one."], "members": [{"member": "H as an interstitial", "note": "The clean Al3Sc parts more easily within itself, so this isn't where the joint would break, and its own atoms may also gain by staying on the other face.", "r²SCAN": -1.36, "PBEsol": -1.51, "RPBE": -1.34}, {"member": "B as an interstitial", "note": "The clean Al3Sc parts more easily within itself, so this isn't where the joint would break, and its own atoms may also gain by staying on the other face.", "r²SCAN": -4.04, "PBEsol": -4.49, "RPBE": -3.66}, {"member": "C as an interstitial", "note": "The clean Al3Sc parts more easily within itself, so this isn't where the joint would break, and its own atoms may also gain by staying on the other face.", "r²SCAN": -0.76, "PBEsol": -1.69, "RPBE": -0.85}, {"member": "N as an interstitial", "note": "The clean Al3Sc parts more easily within itself, so this isn't where the joint would break, and its own atoms may also gain by staying on the other face.", "r²SCAN": 1.12, "PBEsol": 0.49, "RPBE": 0.31}, {"member": "O as an interstitial", "note": "Relaxed again without the guest, the host of the form on the TiN ends in another form, 0.33 eV below the clean parted cell in r²SCAN. The guest's energies there count from that host. If it takes that form only once the guest has gone, they're too high by as much. The clean Al3Sc parts more easily within itself, so this isn't where the joint would break, and its own atoms may also gain by staying on the other face.", "r²SCAN": 3.86, "PBEsol": 3.89, "RPBE": 2.96}, {"member": "F as an interstitial", "note": "Relaxed again without the guest, the host of the form on the TiN ends in another form, 0.33 eV below the clean parted cell in r²SCAN. The guest's energies there count from that host. If it takes that form only once the guest has gone, they're too high by as much. The clean Al3Sc parts more easily within itself, so this isn't where the joint would break, and its own atoms may also gain by staying on the other face.", "r²SCAN": -0.77, "PBEsol": -0.7, "RPBE": -1.23}], "agreement": {"margin": 0.05, "all methods": {"on_each_member's_sign": {"agree": 6, "disagree": 0}, "on_each_pair's_order": {"agree": 13, "disagree": 2}}, "PBEsol against r²SCAN": {"on_each_member's_sign": {"agree": 6, "disagree": 0}, "on_each_pair's_order": {"agree": 13, "disagree": 1, "too_close_to_tell": 1}, "mean_difference": -0.343, "mean_absolute_difference_as_percent_of_the_mean_size": 19.0, "mean_absolute_difference_in_changes_between_members_as_percent_of_their_mean_size": 15.5}, "RPBE against r²SCAN": {"on_each_member's_sign": {"agree": 6, "disagree": 0}, "on_each_pair's_order": {"agree": 14, "disagree": 0, "too_close_to_tell": 1}, "mean_difference": -0.31, "mean_absolute_difference_as_percent_of_the_mean_size": 22.3, "mean_absolute_difference_in_changes_between_members_as_percent_of_their_mean_size": 19.7}}}]}